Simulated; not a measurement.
{"formula": "YMg4Ru", "space_group": "Cmmm", "property": "electric field gradients and quadrupole couplings", "method": {"name": "r²SCAN", "program": "dft", "known_error": "In our tests on 74 crystals, 83 quadrupole couplings of various elements lay typically 10% from the measured ones, and within 25% four times in five, though small ones can be far off."}, "notes": ["The gradients are for atoms at rest. Vzz is the tensor's principal value of largest size. A coupling is the size of eQVzz/h, for the isotope's tabulated quadrupole moment Q (Stone, IAEA, INDC(NDS)-0833, 2021). A site's number counts its element's sites in the structure's order."], "caution": "Some of these results are doubtful; see the notes after them.", "values": {"sites": {"Y1": {"Vzz_1e21_V_per_m2": 6.86, "asymmetry": 0.39}, "Y2": {"Vzz_1e21_V_per_m2": 7.28, "asymmetry": 0.39}, "Mg1": {"Vzz_1e21_V_per_m2": -0.54, "asymmetry": 0.97, "Vzz_axis": "along a", "isotope": "25Mg", "quadrupole_coupling_size_MHz": 2.58, "highest_NQR_line_MHz": 0.686}, "Mg2": {"Vzz_1e21_V_per_m2": 2.89, "asymmetry": 0.0, "Vzz_axis": "along c", "isotope": "25Mg", "quadrupole_coupling_size_MHz": 13.9, "highest_NQR_line_MHz": 4.17}, "Mg3": {"Vzz_1e21_V_per_m2": 0.39, "asymmetry": 0.69, "Vzz_axis": "along c", "isotope": "25Mg", "quadrupole_coupling_size_MHz": 1.89, "highest_NQR_line_MHz": 0.526}, "Mg4": {"Vzz_1e21_V_per_m2": 1.02, "asymmetry": 0.28, "Vzz_axis": "at 89° to its shortest bond (to Ru)", "isotope": "25Mg", "quadrupole_coupling_size_MHz": 4.9, "highest_NQR_line_MHz": 1.45}, "Mg5": {"Vzz_1e21_V_per_m2": -1.15, "asymmetry": 0.45, "Vzz_axis": "towards a neighbouring Ru", "isotope": "25Mg", "quadrupole_coupling_size_MHz": 5.55, "highest_NQR_line_MHz": 1.61}, "Mg6": {"Vzz_1e21_V_per_m2": -1.13, "asymmetry": 0.03, "Vzz_axis": "towards a neighbouring Ru", "isotope": "25Mg", "quadrupole_coupling_size_MHz": 5.42, "highest_NQR_line_MHz": 1.63}, "Ru": {"Vzz_1e21_V_per_m2": 3.12, "asymmetry": 0.92, "isotope": "101Ru", "quadrupole_coupling_size_MHz": 34.7, "highest_NQR_line_MHz": 9.3}}}, "structure": {"cell": {"a": 12.897, "b": 19.284, "c": 4.156}, "sites": [["Y", "4g", 0.2956, 0, 0], ["Y", "4i", 0, 0.3621, 0], ["Mg", "2a", 0, 0, 0], ["Mg", "2c", 0.5, 0, 0.5], ["Mg", "4i", 0, 0.1675, 0], ["Mg", "8p", 0.2506, 0.1655, 0], ["Mg", "8q", 0.1251, 0.255, 0.5], ["Mg", "8q", 0.1328, 0.0833, 0.5], ["Ru", "8q", 0.1482, 0.4004, 0.5]], "relaxed_in": "r²SCAN", "starting_structure": "a guess, made by putting other elements into another crystal's structure, and relaxing or resizing it with learned potentials"}, "ground_state": {"method": "r²SCAN", "program": "dft", "energy_above_hull_meV_per_atom": 20, "magnetic_order": "none"}, "notes_on_the_results": {"notes": ["At Mg1, a coarser mesh of k-points changes the gradient by 6%.", "At Mg3, a coarser mesh of k-points changes the gradient by 10%.", "At Y1, Y2 and Ru, a coarser mesh of k-points may change the gradient by up to a quarter, or by 0.04 × 10²¹ V/m² where it is small.", "Where the asymmetry is near 1, Vzz's sign and axis say little."]}, "run_times": {"this_property": ["r²SCAN single point with electric field gradients, 2 runs (24 atoms): 26 s (168 k-points) and 35 s (384 k-points) on 16 vCPUs (Intel Xeon)."]}}